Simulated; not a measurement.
{"formula": "C5H9NO2PbS", "space_group": "P2_1", "property": "electric field gradients and quadrupole couplings", "method": {"name": "r²SCAN+rVV10", "program": "dft", "known_error": "In our tests on 74 crystals, 83 quadrupole couplings of various elements lay typically 10% from the measured ones, and within 25% four times in five, though small ones can be far off."}, "notes": ["The gradients are for atoms at rest. Vzz is the tensor's principal value of largest size. A coupling is the size of eQVzz/h, for the isotope's tabulated quadrupole moment Q (Stone, IAEA, INDC(NDS)-0833, 2021). A site's number counts its element's sites in the structure's order.", "Spin–orbit coupling is left out, which can move the gradients at and beside Pb. In our tests it moved some heavy elements' by next to nothing, and Bi's in Bi₂Se₃ by over half.", "We haven't compared a gradient at Pb with measurement, so the known error doesn't cover it.", "Our tests had no ²H, and no ¹⁴N in a molecule. Where water or a CH₃, NH₃ or NH₄ group turns, a measured coupling is an average, and can be far smaller.", "The remaining notes are on the crystal's structure and ground state.", "The gap in r²SCAN+rVV10 is typically 20 to 30% too narrow, by our tests.", "With spin–orbit coupling a gap in r²SCAN+rVV10 is usually too narrow, so it needn't be nearer the real one than the gap without."], "structure": {"cell": {"a": 6.211, "b": 6.139, "c": 10.131, "beta": 108.01}, "sites": [["N", "2a", 0.046, 0.0026, 0.3268], ["H", "2a", 0.0476, 0.6464, 0.8743], ["H", "2a", 0.0471, 0.8471, 0.2899], ["H", "2a", 0.1099, 0.5268, 0.6606], ["H", "2a", 0.2004, 0.9136, 0.0378], ["H", "2a", 0.2258, 0.3012, 0.0078], ["H", "2a", 0.29, 0.7871, 0.2032], ["H", "2a", 0.3455, 0.4803, 0.1486], ["H", "2a", 0.4929, 0.8949, 0.1314], ["H", "2a", 0.4802, 0.7919, 0.9027], ["Pb", "2a", 0.2942, 0.1108, 0.5583], ["C", "2a", 0.0375, 0.3929, 0.2815], ["C", "2a", 0.078, 0.1666, 0.2287], ["C", "2a", 0.3128, 0.1418, 0.2067], ["C", "2a", 0.3245, 0.9198, 0.1414], ["C", "2a", 0.3531, 0.3163, 0.11], ["O", "2a", 0.0199, 0.0462, 0.8015], ["O", "2a", 0.0624, 0.4081, 0.4116], ["S", "2a", 0.4578, 0.6497, 0.6245]], "relaxed_in": "r²SCAN+rVV10", "starting_structure": "a measured one from the Crystallography Open Database"}, "values": {"sites": {"N": {"Vzz_1e21_V_per_m2": -5.96, "asymmetry": 0.5, "Vzz_axis": "at 65° to the line to its nearest atom, an H", "isotope": "14N", "quadrupole_coupling_size_MHz": 2.95, "highest_NQR_line_MHz": 2.58}, "H1": {"Vzz_1e21_V_per_m2": 2.59, "asymmetry": 0.03, "isotope": "2H", "quadrupole_coupling_size_MHz": 0.179, "highest_NQR_line_MHz": 0.136}, "H2": {"Vzz_1e21_V_per_m2": 3.05, "asymmetry": 0.12, "isotope": "2H", "quadrupole_coupling_size_MHz": 0.211, "highest_NQR_line_MHz": 0.165}, "H3": {"Vzz_1e21_V_per_m2": 3.11, "asymmetry": 0.12, "isotope": "2H", "quadrupole_coupling_size_MHz": 0.215, "highest_NQR_line_MHz": 0.168}, "H4": {"Vzz_1e21_V_per_m2": 2.65, "asymmetry": 0.04, "isotope": "2H", "quadrupole_coupling_size_MHz": 0.183, "highest_NQR_line_MHz": 0.139}, "H5": {"Vzz_1e21_V_per_m2": 2.71, "asymmetry": 0.04, "isotope": "2H", "quadrupole_coupling_size_MHz": 0.188, "highest_NQR_line_MHz": 0.143}, "H6": {"Vzz_1e21_V_per_m2": 2.82, "asymmetry": 0.06, "isotope": "2H", "quadrupole_coupling_size_MHz": 0.195, "highest_NQR_line_MHz": 0.149}, "H7": {"Vzz_1e21_V_per_m2": 2.88, "asymmetry": 0.04, "isotope": "2H", "quadrupole_coupling_size_MHz": 0.199, "highest_NQR_line_MHz": 0.151}, "H8": {"Vzz_1e21_V_per_m2": 2.79, "asymmetry": 0.03, "isotope": "2H", "quadrupole_coupling_size_MHz": 0.193, "highest_NQR_line_MHz": 0.146}, "H9": {"Vzz_1e21_V_per_m2": 2.8, "asymmetry": 0.04, "isotope": "2H", "quadrupole_coupling_size_MHz": 0.194, "highest_NQR_line_MHz": 0.147}, "Pb": {"Vzz_1e21_V_per_m2": -29.6, "asymmetry": 0.09}, "C1": {"Vzz_1e21_V_per_m2": 3.71, "asymmetry": 0.39}, "C2": {"Vzz_1e21_V_per_m2": 2.24, "asymmetry": 0.14}, "C3": {"Vzz_1e21_V_per_m2": 2.23, "asymmetry": 0.44}, "C4": {"Vzz_1e21_V_per_m2": 0.9, "asymmetry": 0.29}, "C5": {"Vzz_1e21_V_per_m2": 0.95, "asymmetry": 0.21}, "O1": {"Vzz_1e21_V_per_m2": -13.7, "asymmetry": 0.25, "isotope": "17O", "quadrupole_coupling_size_MHz": 8.46, "highest_NQR_line_MHz": 2.51}, "O2": {"Vzz_1e21_V_per_m2": -10.6, "asymmetry": 0.79, "isotope": "17O", "quadrupole_coupling_size_MHz": 6.55, "highest_NQR_line_MHz": 1.79}, "S": {"Vzz_1e21_V_per_m2": 17.4, "asymmetry": 0.2, "isotope": "33S", "quadrupole_coupling_size_MHz": 29.2, "highest_NQR_line_MHz": 14.7}}}, "ground_state": {"method": "r²SCAN+rVV10", "program": "dft", "energy_above_hull_meV_per_atom": 123, "magnetic_order": "none"}, "notes_on_the_results": {"notes": ["By Löwdin's projections, N's p orbital along the axis of Vzz holds 1.60 electrons, and the two across it 1.28 each on average. These counts move charge from anions to cations, so they compare only between sites with like neighbours, and to about 0.03 electron. In our tests such counts followed large changes of a gradient, but not always those of about 10%."]}, "run_times": {"this_property": ["r²SCAN+rVV10 single point with electric field gradients (38 atoms, 96 k-points): 18 s on 16 vCPUs (AMD EPYC).", "r²SCAN+rVV10 single point (38 atoms, 96 k-points): 25 s on 16 vCPUs (AMD EPYC).", "Together these used 11 vCPU-minutes."]}}